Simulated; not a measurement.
{"formula": "Na3SiSe4", "space_group": "P2_1/c", "property": "point defect", "of": {"defect": "I on Se's site", "site": ["Se", "4e", 0.1403, 0.6808, 0.5753]}, "method": {"name": "DD-RSH-CAM supercell at one k-point, with the atoms held where r²SCAN+rVV10 left them after a search in PBEsol, and corrected for its size", "program": "VASP 6.6.1, with our DFT code for the band gap and the permittivities, and pydefect 0.10.1 for the correction", "known_error": "Seventeen donors' levels were 0.19 eV from measured ones on average, but the six deeper than 0.1 eV were 0.4 off and the worst 1.7."}, "notes": ["Charges from +1 to −1 were calculated, in a supercell of 128 atoms whose images lie 14.4 Å apart. There, at one mean-value k-point, away from Γ, VASP relaxed twelve defect structures with PBEsol, and then, with r²SCAN+rVV10, the best at each charge that the defect held. A relaxation stops, often at its first step in the second functional, once it is predicted to gain under 4 meV more in the first or 8 meV in the second, and that gain is counted. One that runs out of steps may have up to 50 meV left. The size correction (after Kumagai and Oba) uses a static permittivity of 8.1 to 8.5 by axis. Of three sites it is on the one that is lowest at a charge of +1, by 0.11 and 0.68 eV in PBEsol. Its other charges were started only there, and on another site its levels may differ. Of the eight sites that Se has, only three were calculated.", "Only the nearest neighbours are listed, so longer bonds may be left out.", "The remaining notes are on the crystal's structure and ground state.", "The gap in r²SCAN+rVV10 is typically 20 to 30% too narrow, by our tests."], "caution": "Some of these results are doubtful; see the notes after them.", "structure": {"cell": {"a": 7.256, "b": 16.859, "c": 13.624, "beta": 98.96}, "sites": [["Na", "4e", 0.0137, 0.202, 0.2848], ["Na", "4e", 0.0537, 0.5505, 0.7185], ["Na", "4e", 0.2468, 0.0659, 0.5004], ["Na", "4e", 0.2972, 0.6703, 0.9913], ["Na", "4e", 0.4278, 0.6118, 0.4788], ["Na", "4e", 0.4272, 0.1727, 0.7675], ["Si", "4e", 0.1128, 0.2243, 0.0277], ["Si", "4e", 0.3923, 0.5265, 0.231], ["Se", "4e", 0.058, 0.1812, 0.6365], ["Se", "4e", 0.1403, 0.6808, 0.5753], ["Se", "4e", 0.139, 0.5662, 0.1266], ["Se", "4e", 0.1975, 0.1077, 0.1177], ["Se", "4e", 0.3233, 0.0323, 0.8674], ["Se", "4e", 0.3362, 0.2341, 0.4431], ["Se", "4e", 0.4072, 0.5431, 0.8469], ["Se", "4e", 0.4791, 0.1512, 0.2202]], "relaxed_in": "r²SCAN+rVV10", "starting_structure": "a calculated one from the Materials Project"}, "values": {"host_band_gap_eV": 3.67, "stable_charges": null, "transition_levels": [{"charges": "+1/-1", "above_valence_band_eV": null, "below_conduction_band_eV": null}]}, "ground_state": {"method": "r²SCAN+rVV10", "program": "our DFT code", "energy_above_hull_meV_per_atom": 1, "magnetic_order": "none"}, "notes_on_the_results": {"notes": ["VASP then ran DD-RSH-CAM on three of the defect's structures and on the perfect cell, with the atoms held. Those are the states that were stable in r²SCAN or might become so, and the hybrid hasn't tested any other charge. The valence-band top is the perfect cell's highest level, moved by r²SCAN's step from its k-point to the true top, and the gap of 3.7 eV is DD-RSH-CAM's by our DFT code. DD-RSH-CAM's share of exact exchange falls from 100% at short range to 23% at long range, which is the inverse of the crystal's electronic permittivity, and is half way between at 0.4 Å.", "The study in r²SCAN has these doubts. At a charge of −1, but for the move of the conduction-band bottom to HSE06's, electrons are bound hardly more deeply than in the perfect crystal, if at all, and may lie on the host. So that charge isn't counted. Whether a charge more negative than +1 is stable isn't known, since that turns on an energy that this method can't give. The hybrid ran only on its structures, so a level beside a charge of −1 isn't settled here either.", "As the Fermi level rises through the gap, the defect's charge seems to go from +1 to −1. (+1/−1) isn't settled, and came out 1.97 eV above the valence-band top and 1.70 eV below the conduction-band bottom. It takes more than one electron at once (negative U), and there the charge 0 lies 0.11 eV higher.", "Counting from the valence-band top, the study from r²SCAN+rVV10's energies, in HSE06's gap of 2.7 eV, has (+1/−1) at 1.29 eV. That puts (+1/−1) 1.44 eV below HSE06's conduction-band bottom. Not all of that study's levels are settled.", "At a charge of +1, it has 1 Si at 2.61 Å and 1 Na at 3.11 Å, where Se had 1 Si at 2.25 Å and 1 Na at 2.88 Å. At a charge of −1, it has 1 Si at 2.83 Å and 5 Na at 3.10 to 3.30 Å, where Se had 1 Si at 2.25 Å and 4 Na at 2.88 to 3.07 Å, and lies 0.6 Å off the site, and one Se atom has moved 0.9 Å away from the defect's site."]}, "run_times": {"this_property": ["Our DFT code, r²SCAN DFPT permittivity and Born charges with their ground state (64 atoms, 12 k-points, further k-points of its own for the field's response): 2.4 min on 16 vCPUs (Intel Xeon).", "Our DFT code, RPA@r²SCAN dielectric matrix at one q-point with its ground state (64 atoms, 2 k-points, 6,868 empty bands, 100 eV screening cutoff): 35 min on 32 vCPUs (Intel Xeon).", "Our DFT code, DD-RSH-CAM single point (64 atoms, 3 k-points): 8.1 min on 32 vCPUs (Intel Xeon).", "Our DFT code, DD-RSH-CAM's screened stand-in single point with band energies (64 atoms, 3 k-points, bands at 2 k-points): 11 min on 32 vCPUs (Intel Xeon).", "Our DFT code, r²SCAN single point, 2 runs (64 atoms): 12 s (8 k-points) and 80 s (36 k-points) on 16 vCPUs.", "Our DFT code, r²SCAN single point with band energies, 3 runs (64 atoms): from 56 s (16 k-points, bands at 4 k-points) to 1.8 min (8 k-points, bands at 34 k-points) on 16 vCPUs (Intel Xeon), summing to 4.2 min.", "Our DFT code, HSE06 single point with band energies (64 atoms, 3 k-points, bands at 2 k-points): 11 min on 32 vCPUs (Intel Xeon).", "Our DFT code, r²SCAN DFPT Γ-point phonons, permittivity and Born charges with their ground state (64 atoms, 12 k-points, further k-points of its own for the field's response): 11 min on 16 vCPUs (AMD EPYC).", "pydefect, finite-size charge corrections, 13 runs: 2 to 4 s each on 4 vCPUs, summing to 31 s.", "Its runs, timed or not, include those on the perfect crystal, and the semilocal search for the defect's structures."]}}